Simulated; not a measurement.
{"formula": "VO2", "space_group": "Pnma", "property": "vacancy", "of": {"defect": "V vacancy", "charge": 0}, "method": {"name": "r²SCAN+U (U = 1 eV on V) supercell, relaxed in a fixed cell", "program": "dft"}, "notes": ["The remaining notes are on the crystal's structure and ground state.", "A real form can lie above another if it is made at high pressure or temperature. DFT can also misrank two forms, as r²SCAN puts rutile above anatase, and hcp Co above bcc.", "r²SCAN+U can choose the wrong magnetic order, or give one to a crystal that really has none.", "A U can give moments to a compound with one d electron that really has none, as it does the metal SrVO₃, and VO₂, whose ions really pair."], "caution": "The crystal's structure or ground state is in some doubt; see the notes after the results.", "values": {"formation_energy_with_its_atom_put_in_its_element_eV": null, "element_as": null, "change_of_net_moment_muB": null}, "structure": {"cell": {"a": 9.379, "b": 2.85, "c": 4.795}, "sites": [["V", "4c", 0.1368, 0.25, 0.0767], ["O", "4c", 0.2691, 0.25, 0.3664], ["O", "4c", 0.4735, 0.25, 0.7109]], "relaxed_in": "r²SCAN+U (U = 1 eV on V)", "starting_structure": "a measured one from the Crystallography Open Database"}, "ground_state": {"method": "r²SCAN+U", "program": "dft", "energy_above_hull_meV_per_atom": 81, "magnetic_order": "ferromagnetic"}, "notes_on_the_results": {"notes": ["Its energy isn't settled. The crystal itself has a lower form, into which the defect lets it relax. With the atom put back, the supercell of 72 atoms relaxes to 4 meV per atom under the crystal, or 0.29 eV in all. There V has moved furthest, by 0.21 Å, and to within 0.1 Å the space group is P1. In a metal, so small a gain may come from the sampling of k-points. In a supercell of 72 atoms that repeats every 9.6 Å, the calculation gave 4.59 eV for the vacancy, against V's fitted energy. The vacancy is set against the supercell relaxed without it, which lies 0.29 eV under the undistorted crystal. The cell's net moment changed by −5.00 μB. A lone vacancy's energy in this crystal may be very different, so nothing here counts as a value. A learned potential (PET-OMat) gave DFT its first guess.", "The remaining notes are on the crystal's structure and ground state.", "Started from a learned potential's guess instead, DFT relaxes the crystal into another form, with space group Pnma and 10.74 Å³ per atom, which is 27 meV per atom lower.", "The crystal lies 81 meV per atom above another structure of this formula, one from our own calculations in space group P2_1/c.", "Another structure of this formula, a measured one (COD 3000344) in space group P2_1/c, lies 72 meV per atom below the crystal.", "The crystal comes out as a metal with its U, which suits insulators: a U favours moments, and an order of charges or orbitals that would open a gap can be missed."]}, "run_times": {"this_property": ["The learned potential PET-OMat, relaxations of a supercell with a vacancy (71 atoms, 1 defect position): 2.4 min on 16 vCPUs (AMD EPYC).", "r²SCAN+U relaxation in a fixed cell, 4 runs (3×3×3 k-mesh, spin-polarised): from 8.1 min (71 atoms, 17 steps) to 29 min (71 atoms, 34 steps) on 16 vCPUs (AMD EPYC), summing to 71 min.", "r²SCAN+U single point, 2 runs (spin-polarised): 27 s (12 atoms, 1,152 k-points) and 4.4 min (71 atoms, 3×3×3 k-mesh) on 16 vCPUs (AMD EPYC).", "r²SCAN+U single point (12 atoms, 162 k-points, spin-polarised): 10 s on 4 vCPUs (AMD EPYC).", "r²SCAN+U single point, 3 runs (192 k-points, spin-polarised): from 9.3 min (71 atoms) to 14 min (72 atoms) on 32 vCPUs (AMD EPYC), summing to 35 min.", "Together these used 40 vCPU-hours.", "Its runs, timed or not, include those on the perfect crystal, but not any shared ones behind its element's energy."]}}